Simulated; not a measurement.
{"formula": "TiSe3", "space_group": "P2_1/m", "property": "electronic permittivity and Born charges", "method": {"name": "HSE06 perturbation theory, with the ions held, on the structure from r²SCAN+rVV10", "program": "dft", "known_error": "In our tests of HSE06 on 19 crystals without moments, the electronic permittivity was typically 2% from the measured one, and at worst 35% too low."}, "notes": ["The structure's stability wasn't tested in HSE06."], "caution": "Some of these results are doubtful; see the notes after them.", "values": {"electronic_permittivity": null, "refractive_index": null, "principal_refractive_indices": null, "birefringence": null, "reflectance_below_the_gap": null, "electronic_polarisability_Å3_per_formula_unit": null, "electronic_permittivity_tensor": null, "born_charges_e": null}, "structure": {"cell": {"a": 5.328, "b": 3.551, "c": 9.28, "beta": 97.81}, "sites": [["Ti", "2e", 0.2144, 0.25, 0.3443], ["Se", "2e", 0.0465, 0.25, 0.8203], ["Se", "2e", 0.6132, 0.25, 0.8277], ["Se", "2e", 0.7371, 0.25, 0.4504]], "relaxed_in": "r²SCAN+rVV10", "starting_structure": "a calculated one from the Alexandria database"}, "ground_state": {"method": "r²SCAN+rVV10", "program": "dft", "energy_above_hull_meV_per_atom": 11, "magnetic_order": "none"}, "notes_on_the_results": {"notes": ["The numbers that follow are only as calculated, and are too unsure to count as results. The response to a field didn't converge with the k-points of our usual mesh, and no finer one was run.", "Electronic permittivity ε∞, with the ions held: 13.13 along b, and from 6.97 to 13.24 in the plane of a and c, with a mean of 11.11. Well below the gap and above the vibrations, the mean gives a refractive index of 3.334, and the birefringence is 0.998. Light that passes straight through the layers has indices of 3.623 and 3.638, which differ by 0.015.", "Born charges in e, as means over directions: Ti +3.13 (principal values +1.43, +2.44 and +5.50), Se1 −0.69 (principal values −1.47, −0.82 and +0.21), Se2 −0.66 (principal values −1.60, −0.69 and +0.33), Se3 −1.78 (principal values −2.43, −1.99 and −0.91).", "Where the gap without exact exchange is narrow or closed, as it is here, HSE06's electronic permittivity can be far off.", "The remaining notes are on the crystal's structure and ground state.", "In r²SCAN+rVV10, a gap as narrow as this crystal's is often half the real one, or less."]}, "run_times": {"this_property": ["HSE06 single point (8 atoms, 48 k-points): 15 s on 16 vCPUs (AMD EPYC).", "HSE06 DFPT permittivity and Born charges with their ground state (8 atoms, 48 k-points): 16 min on 16 vCPUs (AMD EPYC).", "Together these used 4.2 vCPU-hours."]}}